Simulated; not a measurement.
{"formula": "Ta3Co8Al", "space_group": "P3m1", "property": "relaxed structure and formation energy", "method": {"name": "r²SCAN", "program": "dft", "known_error": "On magnetic metals in our tests, it missed measured formation enthalpies by 0.08 eV per atom and volumes by 2% on average. Its competing phases and elements may have used any of our builds. Put on one zero, their energies agreed within 0.13 meV per atom in nine of ten, but about one magnetic run in fifty ended in another state."}, "notes": ["A learned potential took the relaxation's first steps, and DFT finished it. No distortion of lower symmetry was looked for, except any that an order of spins or orbitals brings, so the crystal may be unstable against one.", "The values with spin–orbit coupling rest on a further run, with no atom moved and the spins started along c. All the others leave it out.", "The hull is built from a list of measured and predicted phases of these elements, in the same method. Most of those were relaxed by a learned potential and then loosely by DFT, which in a few left the potential's cell as it was.", "In our tests the cohesive energies of 22 transition metals missed by 0.4 eV per atom on average, and a compound carries its elements' errors in proportion.", "The states at the Fermi level are averaged over about 0.1 eV.", "A label such as Ta1 counts that element's sites, in the structure's order.", "The formation energy is relative to bcc Ta, ferromagnetic fcc Co (lower in r²SCAN than its usual form) and fcc Al.", "r²SCAN puts the magnetic metals Cr, Fe and Co too low in energy beside many of their compounds, so one that has been made can seem unstable, most of all where that element is among its competing phases. In our tests, the formation energies of CoSb, Co₂P, Zr₂Co, HfCo₂, FeGe, FeSi and Cr₃Si lay about 0.1 to 0.2 eV per atom above measured ones, but those of Pt's alloys with Cr or Fe (CrPt₃, FePt, FePt₃ and Fe₃Pt) lay about as far below.", "r²SCAN can give a metal moments that are too large, or that the real one lacks, and can choose the wrong order."], "caution": "Some of these results are doubtful; see the notes after them.", "values": {"formation_energy_eV_per_atom": -0.136, "energy_above_hull_meV_per_atom": 100, "cohesive_energy_eV_per_atom": 5.58, "band_gap_eV": 0.0, "states_at_fermi_level_per_eV_per_atom": 1.06, "unenhanced_sommerfeld_coefficient_mJ_per_K2_per_mol_of_atoms": 2.5, "density_g_per_cm3": 11.41, "volume_Å3_per_atom": 12.63, "magnetic_order": "ferromagnetic", "kind_of_order_is_decided_in_this_method": false, "net_moment_μB_per_formula_unit": 12.56, "formation_energy_with_spin_orbit_eV_per_atom": -0.138, "band_gap_with_spin_orbit_eV": 0.0, "states_at_fermi_level_with_spin_orbit_per_eV_per_atom": 1.08, "dimensions_of_bonding": 3, "is_polar": true, "nearest_neighbours_Å": {"Co–Co": 2.31, "Co–Al": 2.72, "Ta–Co": 2.77}, "neighbours": {"Ta1": "12 Co (9 at 2.77 and 3 at 2.78 Å), 3 Al at 2.89 Å and 1 Ta at 2.92 Å", "Ta2": "12 Co (3 at 2.77, 3 at 2.78 and 6 at 2.80 Å) and 4 Ta (3 at 2.91 and 1 at 2.92 Å)", "Ta3": "12 Co (6 at 2.77, 3 at 2.79 and 3 at 2.82 Å), 3 Ta at 2.91 Å and 1 Al at 2.92 Å", "Co1": "6 Co (3 at 2.40 and 3 at 2.43 Å) and 6 Ta (3 at 2.77 and 3 at 2.79 Å) [icosahedron]", "Co2": "6 Co (3 at 2.37 and 3 at 2.40 Å), 3 Al at 2.77 Å and 3 Ta at 2.78 Å [icosahedron]", "Co3": "6 Co (2 at 2.31, 2 at 2.40 and 2 at 2.43 Å), 1 Al at 2.72 Å and 5 Ta (2 at 2.77, 2 at 2.80 and 1 at 2.82 Å) [icosahedron]", "Co4": "6 Co at 2.32 to 2.43 Å, 4 Ta (3 at 2.77 and 1 at 2.78 Å) and 2 Al at 2.80 Å [icosahedron]", "Al": "12 Co (3 at 2.72, 3 at 2.77 and 6 at 2.80 Å) and 4 Ta (3 at 2.89 and 1 at 2.92 Å)"}, "lowest_mixture_of_other_formulas": [{"formula": "TaCo", "space_group": "Pm-3m", "share_of_atoms": 0.333, "formation_energy_eV_per_atom": -0.207, "structure_is_from": "the Materials Project"}, {"formula": "Co2TaAl", "space_group": "Fm-3m", "share_of_atoms": 0.333, "formation_energy_eV_per_atom": -0.5, "structure_is_from": "the Materials Project"}, {"formula": "Co", "share_of_atoms": 0.333}], "energy_above_that_mixture_meV_per_atom": 100}, "structure": {"cell": {"a": 4.74, "c": 7.787}, "sites": [["Ta", "1a", 0, 0, 0], ["Ta", "1a", 0, 0, 0.3753], ["Ta", "1b", "1/3", "2/3", 0.5039], ["Co", "1c", "2/3", "1/3", 0.4339], ["Co", "1c", "2/3", "1/3", 0.9341], ["Co", "3d", 0.496, 0.504, 0.1842], ["Co", "3d", 0.8368, 0.1632, 0.6888], ["Al", "1b", "1/3", "2/3", 0.8794]], "relaxed_in": "r²SCAN", "before_relaxation": {"source": "a guess, made by putting other elements into another crystal's structure, and relaxing or resizing it with learned potentials", "space_group": "P3m1", "cell": {"a": 4.721, "c": 7.741}, "sites": [["Ta", "1a", 0, 0, 0], ["Ta", "1a", 0, 0, 0.3709], ["Ta", "1b", "1/3", "2/3", 0.5023], ["Co", "1c", "2/3", "1/3", 0.4294], ["Co", "1c", "2/3", "1/3", 0.9356], ["Co", "3d", 0.4956, 0.5044, 0.1825], ["Co", "3d", 0.8365, 0.1635, 0.6867], ["Al", "1b", "1/3", "2/3", 0.8768]]}}, "notes_on_the_results": {"notes": ["Another structure of this formula, one from the Materials Project in space group R3m, lies 2 meV per atom above the crystal, which counts as a tie, and has nearly the same volume.", "The relaxed crystal is itself among the listed phases, one built by analogy with a form of Ta₃Mn₈Al.", "The magnetic order is undecided, since the lowest states are too close to rank with confidence."]}, "run_times": {"relaxation_and_ground_state": ["The learned potential PET-OMat, first guess at the structure, which DFT may not use (12 atoms): 13 s on 4 vCPUs (AMD EPYC).", "r²SCAN single point, 8 runs (12 atoms): from 9 s (288 k-points, light settings) to 56 s (288 k-points, spin-polarised, light settings) on 4 vCPUs, summing to 5.2 min.", "r²SCAN single point, 17 runs (spin-polarised): from 14 s to 1.9 min (both of those: 24 atoms, 144 k-points, light settings) on 16 vCPUs, summing to 11 min.", "r²SCAN relaxation, 6 runs: from 16 s (12 atoms, 288 k-points, 6 steps) to 72 s (24 atoms, 144 k-points, spin-polarised, 6 steps) on 16 vCPUs, summing to 4.2 min.", "r²SCAN single point, with its SCF unconverged, 2 runs (12 atoms, 288 k-points, spin-polarised, light settings): 10 to 12 min each on 4 vCPUs (Intel Xeon).", "r²SCAN single point, 2 runs (12 atoms, 288 k-points, spin-polarised, light settings): 2.9 to 3.0 min each on 16 vCPUs (Intel Xeon).", "r²SCAN single point with band energies (12 atoms, 864 k-points, bands at 190 k-points, spin-polarised): 40 s on 16 vCPUs (AMD EPYC).", "r²SCAN single point with density of states (12 atoms, 144 k-points, 1,152-point k-mesh for the density of states, spin-polarised): 48 s on 16 vCPUs (Intel Xeon).", "r²SCAN+SOC single point with density of states (12 atoms, 144 k-points, 1,152-point k-mesh for the density of states): 1.9 min on 16 vCPUs (Intel Xeon).", "Together these used 8.3 vCPU-hours."]}}